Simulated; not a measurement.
{"formula": "Cs3Pu2Br9", "space_group": "P-3m1", "property": "band gap", "method": {"name": "HSE06, without phonons or spin–orbit coupling", "program": "dft", "known_error": "We have no test on such magnets, and in our tests on four magnetic dioxides of actinides HSE06 missed the measured gap by 0.3 eV on average."}, "notes": ["Whether the gap is direct is judged in the zone of the magnetic cell, which is twice as large as the crystal's primitive cell and folds its bands.", "Spin–orbit coupling, which is left out, splits a partly filled f shell, and may change this gap markedly.", "The remaining notes are on the crystal's structure and ground state.", "A partly filled 5f shell has several states in r²SCAN, and a calculation can end in one that is up to 0.1 eV per atom above the lowest, with another gap and another ranking of the magnetic orders.", "r²SCAN puts the filled 5f levels of plutonium too high and the empty ones too low, so the real gap may be much wider than r²SCAN's, as it was by 1.5 to 2 eV in our tests of three dioxides.", "r²SCAN+rVV10 can choose the wrong magnetic order, or give one to a crystal that really has none."], "caution": "The crystal's structure or ground state is in some doubt; see the notes after the results.", "values": {"band_gap_eV": 3.31, "gap_type": "indirect", "least_direct_gap_eV": 3.36, "band_gap_with_spin_orbit_eV": null}, "structure": {"cell": {"a": 7.891, "c": 9.869}, "sites": [["Cs", "1a", 0, 0, 0], ["Cs", "2d", "1/3", "2/3", 0.3518], ["Pu", "2d", "1/3", "2/3", 0.8123], ["Br", "3e", 0.5, 0, 0], ["Br", "6i", 0.1616, 0.8384, 0.6645]], "relaxed_in": "r²SCAN+rVV10", "starting_structure": "a calculated one, made by putting other elements into a structure from the Materials Project or the Crystallography Open Database and relaxing it with the learned potential PET-OMat"}, "ground_state": {"method": "r²SCAN+rVV10", "program": "dft", "energy_above_hull_meV_per_atom": 24, "band_gap_eV": 1.07, "band_gap_with_spin_orbit_eV": 0.9, "magnetic_order": "antiferromagnetic"}, "notes_on_the_results": {"notes": ["HSE06 with spin–orbit coupling isn't set up here for magnets. The change that the coupling makes in r²SCAN+rVV10 would leave a gap of 3.14 eV, but what it does to this partly filled shell there needn't hold in HSE06.", "The remaining notes are on the crystal's structure and ground state.", "Another structure of this formula, one from Alexandria in space group R-3c, lies 16 meV per atom below the crystal.", "The ground state's moments on plutonium are the spins alone, without the orbital moments that spin–orbit coupling brings. The real moments on plutonium, and their order, may be quite different, or they may vanish.", "In its magnetic order, a distortion strains the crystal by up to 0.3% and shifts atoms by up to 0.05 Å, which is averaged out in the structure that is given."]}, "run_times": {"this_property": ["HSE06 single point with band energies, 2 runs (28 atoms, 9 k-points, bands at 7 k-points, spin-polarised): 25 to 36 min each on 32 vCPUs (Intel Xeon).", "PBEsol+U single point, 2 runs (28 atoms, 4 k-points, spin-polarised): 20 to 36 s each on 4 vCPUs (AMD EPYC).", "PBEsol+U search for the lowest filling of the orbitals (28 atoms, 4 k-points, spin-polarised, light settings): 2.1 min on 4 vCPUs (AMD EPYC).", "Together these used 33 vCPU-hours."]}}